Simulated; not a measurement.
{"formula": "IrB", "space_group": "Cmcm", "property": "vacancy", "of": {"defect": "B vacancy", "charge": 0}, "method": {"name": "r²SCAN supercell, relaxed in a fixed cell", "program": "dft", "known_error": "In 25 pure metals the vacancy's energy was 0.3 eV from the measured one on average and up to 1.1 eV off; no alloy or metallic compound was checked, and of magnetic compounds only two oxides, whose O vacancies were 0.3 and 0.9 eV too high."}, "notes": ["It is in a supercell of 64 atoms that repeats every 9.8 Å.", "In the compound the chemical potential of B is at most its element's, and wherever it is lower, the vacancy costs less by as much.", "The values leave out spin–orbit coupling."], "caution": "Some of these results are doubtful; see the notes after them.", "structure": {"cell": {"a": 3.984, "b": 5.853, "c": 3.944}, "sites": [["Ir", "4c", 0, 0.2466, 0.25], ["B", "4c", 0, 0.6057, 0.25]], "relaxed_in": "r²SCAN", "starting_structure": "a calculated one from the Open Quantum Materials Database"}, "values": {"formation_energy_with_its_atom_put_in_its_element_eV": 0.84, "the_same_with_no_atom_moved_eV": 1.2, "element_as": "α-rhombohedral B (space group R-3m)", "change_of_net_moment_muB": 0.0}, "ground_state": {"method": "r²SCAN", "program": "dft", "energy_above_hull_meV_per_atom": 0, "magnetic_order": "none"}, "notes_on_the_results": {"notes": ["Relaxing moves the nearest atoms: 5 Ir by between 0.07 Å inwards and 0.05 Å outwards; 2 B by 0.11 Å inwards.", "The defect shifts the Fermi level of so small a cell, so the energy can lie 0.5 eV above a lone defect's.", "A learned potential (PET-OMat) gave DFT its first guess, and found no other low minimum by pushing the atoms around this vacancy.", "The remaining notes are on the crystal's structure and ground state.", "Learned potentials relaxed some other structures of this formula and put them higher, and DFT didn't calculate them, so one may still be lower."]}, "run_times": {"this_property": ["The learned potential PET-OMat, relaxations of a supercell with a vacancy (63 atoms, 1 defect position): 75 s on 16 vCPUs (AMD EPYC).", "r²SCAN relaxation in a fixed cell, 2 runs (3×3×3 k-mesh, 5 steps): 36 s (63 atoms) and 37 s (64 atoms) on 16 vCPUs (AMD EPYC).", "r²SCAN single point, 4 runs (63 atoms): from 27 s (3×3×3 k-mesh) to 75 s (192 k-points) on 16 vCPUs (AMD EPYC), summing to 3.3 min.", "r²SCAN single point, 2 runs (4 atoms): 5 s (432 k-points) and 13 s (3,072 k-points) on 4 vCPUs (AMD EPYC).", "Together these used 93 vCPU-minutes.", "Its runs, timed or not, include those on the perfect crystal, but not any shared ones behind its element's energy."]}}